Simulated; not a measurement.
{"formula": "PrPt", "space_group": "Pnma", "property": "relaxed structure and ground state", "method": {"name": "PBE", "program": "VASP 6.6.1", "in_general": "The crystal is relaxed with density functional theory in VASP, a plane-wave PAW code, using PBE, a GGA functional, with spin. DFT starts from a learned potential's guess (PET-MAD or PET-OMat) where that lies near the starting structure, and from the starting structure too where the guess goes far. A few collinear magnetic orders are tried wherever a moment survives, and the relaxation keeps the starting symmetry unless such an order lowers it. All this is at 0 K, for perfectly ordered crystals, without zero-point energy, spin–orbit coupling, a Hubbard U or long-range dispersion forces. VASP gives the energies, forces and stresses, and our own optimiser moves the atoms and the cell, with the stress corrected for the finite cutoff.", "caveats": ["Holding 4f in the core can leave false steps in formation energy against La and Lu, which keep it in the valence. We haven't measured them in PBE. A frozen 4f shell overstates the lanthanides' contraction. In our r²SCAN tests against measured cells, insulators' volumes were typically 2% too large with Pr or Nd and 1 to 2% too small with Dy to Tm, against 0.5% too large with Y, La or Lu.", "Our PAW files hold the 4f electrons of Pr in the core, as those of a trivalent ion, so its 4f moments and levels are left out unless a method treats that shell by name."]}, "notes": ["Pr is calculated as trivalent, with its 4f electrons held in the core, so their moment and levels are left out.", "Holding 4f in the core can leave false steps in formation energy against La and Lu, which keep it in the valence. We haven't measured them in PBE. A frozen 4f shell overstates the lanthanides' contraction. In our r²SCAN tests against measured cells, insulators' volumes were typically 2% too large with Pr or Nd and 1 to 2% too small with Dy to Tm, against 0.5% too large with Y, La or Lu."], "structure": {"cell": {"a": 7.435, "b": 4.631, "c": 5.778}, "sites": [["Pr", "4c", 0.1825, 0.25, 0.1385], ["Pt", "4c", 0.0437, 0.25, 0.652]], "relaxed_in": "PBE", "starting_structure": "a calculated one from the Materials Project", "before_relaxation": {"space_group": "Pnma", "cell": {"a": 7.418, "b": 4.619, "c": 5.744}, "sites": [["Pr", "4c", 0.1831, 0.25, 0.1381], ["Pt", "4c", 0.0444, 0.25, 0.6525]]}}, "values": {"volume_Å3_per_atom": 24.87, "density_g_per_cm3": 11.22, "formation_energy_eV_per_atom": -1.113, "band_gap_eV": 0.0, "magnetic_order_without_4f_moments": "none"}, "notes_on_the_results": {"notes": ["Relaxed PrPt: space group Pnma, 8 atoms in the primitive cell, 24.87 Å³ per atom, 11.22 g/cm³", "Neighbours: Pr has 7 Pt at 2.99 to 3.17 Å and 8 Pr (4 at 3.84, 2 at 3.91 and 2 at 3.93 Å). Pt has 2 Pt at 2.98 Å and 7 Pr at 2.99 to 3.17 Å.", "Formation energy: −1.113 eV per atom, from double hcp Pr (space group P6_3/mmc) and fcc Pt (space group Fm-3m).", "Magnetism: no moments. No lower state came from starting with parallel spins. Pr's 4f moment is left out, since its 4f electrons are held in the core.", "Band gap (PBE): none, so it is a metal. The density of states at the Fermi level, averaged over about 0.1 eV, is 0.56 per eV per atom."]}, "run_times": {"this_calculation": ["VASP, PBE single point, 4 runs (8 atoms): from 21 s (24 k-points, spin-polarised, light settings) to 97 s (120 k-points, spin-polarised, light settings) on 16 vCPUs, summing to 3.1 min.", "The learned potential PET-OMat, finite-difference Hessian to precondition DFT's relaxation, 2 runs (8 atoms): 9 to 12 s each on 4 vCPUs.", "VASP, PBE relaxation, 2 runs (8 atoms): 86 s (96 k-points, 4 steps) and 2.0 min (240 k-points, 3 steps) on 16 vCPUs (Intel Xeon).", "VASP, PBE single point with band energies (8 atoms, 240 k-points, bands at 138 k-points): 92 s on 16 vCPUs (Intel Xeon).", "Together these used 2.2 vCPU-hours."]}}